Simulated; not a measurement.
{"formula": "La3Y", "space_group": "I4/mmm", "property": "relaxed structure and formation energy", "method": {"name": "r²SCAN", "program": "dft", "known_error": "On alloys and other crystals with few anions or none in our tests, it missed measured formation enthalpies by 0.05 eV per atom and volumes by 1.5% on average. Its competing phases and elements may have used any of our builds. Put on one zero, their energies agreed within 0.13 meV per atom in nine of ten, but about one magnetic run in fifty ended in another state."}, "notes": ["A learned potential took the relaxation's first steps, and DFT finished it. No distortion of lower symmetry was looked for, except any that an order of spins or orbitals brings, so the crystal may be unstable against one.", "The hull is built from a list of measured and predicted phases of these elements, in the same method. Most of those were relaxed by a learned potential and then loosely by DFT, which in a few left the potential's cell as it was.", "In our tests the cohesive energies of 22 transition metals missed by 0.4 eV per atom on average, and a compound carries its elements' errors in proportion.", "The states at the Fermi level are averaged over about 0.1 eV.", "A label such as La1 counts that element's sites, in the structure's order.", "The formation energy is relative to double hcp La and hcp Y (ferromagnetic in r²SCAN, unlike the real metal; the moments lower that metal by about 40 meV per Y atom)."], "values": {"formation_energy_eV_per_atom": 0.034, "energy_above_hull_meV_per_atom": 34, "cohesive_energy_eV_per_atom": 3.94, "band_gap_eV": 0.0, "states_at_fermi_level_per_eV_per_atom": 1.63, "unenhanced_sommerfeld_coefficient_mJ_per_K2_per_mol_of_atoms": 3.85, "density_g_per_cm3": 5.79, "volume_Å3_per_atom": 36.27, "magnetic_order": "none", "dimensions_of_bonding": 3, "is_polar": false, "nearest_neighbours_Å": {"La–La": 3.71, "La–Y": 3.71}, "neighbours": {"La1": "4 Y at 3.71 Å and 8 La at 3.72 Å [cuboctahedron]", "La2": "8 La (4 at 3.71 and 4 at 3.72 Å) and 4 Y at 3.72 Å [cuboctahedron]", "Y": "12 La (4 at 3.71 and 8 at 3.72 Å) [cuboctahedron]"}, "lowest_mixture_of_other_formulas": [{"formula": "La", "share_of_atoms": 0.75}, {"formula": "Y", "share_of_atoms": 0.25}], "energy_above_that_mixture_meV_per_atom": 34}, "measured": ["Measured on La3Y (hexagonal): band gap 0 eV (a metal, no gap).", "Measured on La0.75Y0.25 (alloy, dhcp, P63/mmc): band gap 0 eV (a metal, no gap)."], "structure": {"cell": {"a": 5.25, "c": 10.529}, "sites": [["La", "2a", 0, 0, 0], ["La", "4d", 0, 0.5, 0.25], ["Y", "2b", 0, 0, 0.5]], "relaxed_in": "r²SCAN", "before_relaxation": {"source": "a calculated one from the Alexandria database", "space_group": "I4/mmm", "cell": {"a": 5.215, "c": 10.484}, "sites": [["La", "2a", 0, 0, 0], ["La", "4d", 0, 0.5, 0.25], ["Y", "2b", 0, 0, 0.5]]}}, "notes_on_the_results": {"notes": ["Another structure of this formula, one built by analogy with a form of Nd₃Y, in space group P-6m2, lies 29 meV per atom below the crystal. That structure has a formation energy of 0.006 eV per atom and 37.1 Å³ per atom, and is listed with 4 atoms in its primitive cell. On its own mesh of k-points, that structure's gap is zero in r²SCAN.", "The relaxed crystal is itself among the listed phases, one built by analogy.", "No lower state came from starting with parallel or opposed spins."]}, "run_times": {"relaxation_and_ground_state": ["The learned potential PET-MAD, first guess at the structure, which DFT may not use (4 atoms): 14 s on 4 vCPUs (Intel Xeon).", "r²SCAN single point, 8 runs: from 7 s (4 atoms, 245 k-points, light settings) to 25 s (8 atoms, 128 k-points, spin-polarised, light settings) on 4 vCPUs (Intel Xeon), summing to 1.8 min.", "r²SCAN single point (8 atoms, 128 k-points, spin-polarised, light settings): 16 s on 16 vCPUs (Intel Xeon).", "r²SCAN relaxation (4 atoms, 245 k-points, 6 steps): 17 s on 4 vCPUs (Intel Xeon).", "r²SCAN relaxation (4 atoms, 1,600 k-points, 5 steps): 16 s on 16 vCPUs (Intel Xeon).", "r²SCAN single point with band energies (4 atoms, 400 k-points, bands at 153 k-points): 20 s on 4 vCPUs (Intel Xeon).", "Together these used 19 vCPU-minutes."]}}